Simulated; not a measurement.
{"formula": "La5GeTe4", "space_group": "I4/m", "property": "plasma frequency and Fermi velocity", "method": {"name": "r²SCAN+rVV10", "program": "The DFT code and BoltzTraP2 26.3.1", "known_error": "In our tests on 28 metals, its plasma frequencies missed the measured ones by 13% in the median and were mostly too high, most of all in the magnets Fe and FeSn, at 1.7 and 2.6 times the measured."}, "notes": ["BoltzTraP2 interpolated the bands from 644 irreducible k-points. The sums over the Fermi surface are at 300 K, without spin–orbit coupling. The plasma frequency is Drude's, unscreened. All electrons are taken to have one mean free path λ, which isn't calculated. Correlations that make electrons heavier are left out."], "structure": {"cell": {"a": 10.174, "c": 6.419}, "sites": [["La", "2a", 0, 0, 0], ["La", "8h", 0.2178, 0.4028, 0], ["Ge", "2b", 0, 0, 0.5], ["Te", "8h", 0.0941, 0.6963, 0]], "relaxed_in": "r²SCAN+rVV10", "starting_structure": "a calculated one from the Alexandria database"}, "values": {"plasma_frequency_eV": 3.85, "rms_fermi_velocity_1e5_m_per_s": 6.11, "resistivity_times_mean_free_path_1e-16_ohm_m2": 20.8, "lowest_plasma_frequency_eV": 3.7, "highest_plasma_frequency_eV": 4.14, "resistivity_times_mean_free_path_along_best_axis_1e-16_ohm_m2": 18.4, "resistivity_times_mean_free_path_along_worst_axis_1e-16_ohm_m2": 22.2}, "ground_state": {"method": "r²SCAN+rVV10", "program": "dft", "energy_above_hull_meV_per_atom": 7, "magnetic_order": "none"}, "notes_on_the_results": {"notes": ["The plasma frequency is 3.70 eV in the ab plane and 4.14 along c, with a root mean square of 3.85. On their own k-mesh, these sums have 0.51 states per eV and atom at the Fermi level.", "The resistivity times λ is 22.2 × 10⁻¹⁶ Ω m² in the ab plane and 18.4 along c, with a harmonic mean of 20.8."]}, "run_times": {"this_property": ["r²SCAN+rVV10 single point with band energies, 7 runs (10 atoms, 160 k-points): from 11 s (bands at 42 k-points) to 57 s (bands at 644 k-points) on 16 vCPUs (AMD EPYC), summing to 3.8 min.", "BoltzTraP2, band interpolation and Boltzmann transport, 4 runs (10 atoms, 6 bands): from 3 s (42 irreducible k-points) to 5 s (644 irreducible k-points) on 4 vCPUs (Intel Xeon), summing to 16 s.", "Together these used 62 vCPU-minutes."]}}